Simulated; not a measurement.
{"series": "The resistance that guests add to the Σ11 (332)[1-10] symmetric tilt boundary of W (bcc)", "what_changes": "the guest", "about": "These values are gathered from the members' own records, and the series may have further members that aren't given here. A pair of members is compared in the methods that have both. The methods disagree on it if two put it in opposite orders, each by more than any stated margin, and it's otherwise too close to tell if one is within that margin. Signs are counted likewise. A percentage is null where the mean size is within the margin. Agreement between methods doesn't show that they're right.", "quantities": [{"quantity": "the added specific resistance at 1.06 guests per nm², in fΩ m²", "methods_and_checks": ["Landauer transmission from plane-wave DFT, in r²SCAN, PBEsol, LAK (the meta-GGA of Lebeda, Aschebrock and Kümmel) and PBEsol+SOC (with spin–orbit coupling), across one flat, ordered boundary that r²SCAN relaxed from potentials' proposals. The resistance leaves out the perfect crystals' ballistic one. We found no usable measurement of what a known amount of an impurity adds to a boundary's resistance. On elemental metals' clean boundaries this method missed its lab check, as in earlier studies, since real polycrystals resisted up to several times as much. The guests are an ordered array, relaxed from the lowest site that a dilute search found."], "members": [{"member": "B", "note": "The clean boundary has 1.74 fΩ m² in r²SCAN. The methods differ by more than twofold on what the guest adds, so its size is unsettled. In r²SCAN and PBEsol and LAK and PBEsol+SOC this cell or the clean one lacks the second, refined self-consistent run, so their difference is less sure. In the transmission's longer slab r²SCAN leaves a force of 0.15 eV/Å on a relaxed atom.", "r²SCAN": -0.09, "PBEsol": -0.04, "LAK": -0.18, "PBEsol+SOC": -0.19}, {"member": "C", "note": "The clean boundary has 1.74 fΩ m² in r²SCAN. The methods differ by more than twofold on what the guest adds, so its size is unsettled. In r²SCAN and PBEsol and LAK and PBEsol+SOC this cell or the clean one lacks the second, refined self-consistent run, so their difference is less sure. In the transmission's longer slab r²SCAN leaves a force of 0.14 eV/Å on a relaxed atom.", "r²SCAN": -0.07, "PBEsol": -0.03, "LAK": -0.13, "PBEsol+SOC": -0.2}, {"member": "Si", "note": "The clean boundary has 1.74 fΩ m² in r²SCAN. In r²SCAN and PBEsol and LAK and PBEsol+SOC this cell or the clean one lacks the second, refined self-consistent run, so their difference is less sure. In the transmission's longer slab r²SCAN leaves a force of 0.13 eV/Å on a relaxed atom.", "r²SCAN": -0.26, "PBEsol": -0.18, "LAK": -0.46, "PBEsol+SOC": -0.38}], "agreement": {"margin": 0.052, "all methods": {"on_each_member's_sign": {"agree": 1, "disagree": 0, "too_close_to_tell": 2}, "on_each_pair's_order": {"agree": 2, "disagree": 0, "too_close_to_tell": 1}}, "PBEsol against r²SCAN": {"on_each_member's_sign": {"agree": 1, "disagree": 0, "too_close_to_tell": 2}, "on_each_pair's_order": {"agree": 2, "disagree": 0, "too_close_to_tell": 1}, "mean_difference": 0.0567, "mean_absolute_difference_as_percent_of_the_mean_size": 40.5, "mean_absolute_difference_in_changes_between_members_as_percent_of_their_mean_size": 21.1}, "LAK against r²SCAN": {"on_each_member's_sign": {"agree": 3, "disagree": 0}, "on_each_pair's_order": {"agree": 2, "disagree": 0, "too_close_to_tell": 1}, "mean_difference": -0.117, "mean_absolute_difference_as_percent_of_the_mean_size": 83.3, "mean_absolute_difference_in_changes_between_members_as_percent_of_their_mean_size": 73.7}, "PBEsol+SOC against r²SCAN": {"on_each_member's_sign": {"agree": 3, "disagree": 0}, "on_each_pair's_order": {"agree": 2, "disagree": 0, "too_close_to_tell": 1}, "mean_difference": -0.117, "mean_absolute_difference_as_percent_of_the_mean_size": 83.3, "mean_absolute_difference_in_changes_between_members_as_percent_of_their_mean_size": 15.8}}}, {"quantity": "the added specific resistance at 4.25 guests per nm², in fΩ m²", "methods_and_checks": ["Landauer transmission from plane-wave DFT, in r²SCAN, PBEsol, LAK (the meta-GGA of Lebeda, Aschebrock and Kümmel) and PBEsol+SOC (with spin–orbit coupling), across one flat, ordered boundary that r²SCAN relaxed from potentials' proposals. The resistance leaves out the perfect crystals' ballistic one. We found no usable measurement of what a known amount of an impurity adds to a boundary's resistance. On elemental metals' clean boundaries this method missed its lab check, as in earlier studies, since real polycrystals resisted up to several times as much. The guests are an ordered array, relaxed from the lowest site that a dilute search found."], "members": [{"member": "B", "note": "The clean boundary has 1.74 fΩ m² in r²SCAN. The methods differ by more than twofold on what the guest adds, so its size is unsettled. In r²SCAN and PBEsol and LAK and PBEsol+SOC this cell or the clean one lacks the second, refined self-consistent run, so their difference is less sure. In the transmission's longer slab r²SCAN leaves a force of 0.14 eV/Å on a relaxed atom.", "r²SCAN": 0.04, "PBEsol": 0.11, "LAK": -0.13, "PBEsol+SOC": -0.1}, {"member": "C", "note": "The clean boundary has 1.74 fΩ m² in r²SCAN. The methods differ by more than twofold on what the guest adds, so its size is unsettled. In r²SCAN and PBEsol and LAK and PBEsol+SOC this cell or the clean one lacks the second, refined self-consistent run, so their difference is less sure. In the transmission's longer slab r²SCAN leaves a force of 0.12 eV/Å on a relaxed atom.", "r²SCAN": -0.12, "PBEsol": -0.02, "LAK": -0.33, "PBEsol+SOC": -0.25}, {"member": "Si", "note": "The clean boundary has 1.74 fΩ m² in r²SCAN. In r²SCAN and PBEsol and LAK and PBEsol+SOC this cell or the clean one lacks the second, refined self-consistent run, so their difference is less sure. In the transmission's longer slab r²SCAN leaves a force of 0.13 eV/Å on a relaxed atom.", "r²SCAN": -0.41, "PBEsol": -0.3, "LAK": -0.78, "PBEsol+SOC": -0.56}], "agreement": {"margin": 0.052, "all methods": {"on_each_member's_sign": {"agree": 1, "disagree": 1, "too_close_to_tell": 1}, "on_each_pair's_order": {"agree": 3, "disagree": 0}}, "PBEsol against r²SCAN": {"on_each_member's_sign": {"agree": 1, "disagree": 0, "too_close_to_tell": 2}, "on_each_pair's_order": {"agree": 3, "disagree": 0}, "mean_difference": 0.0933, "mean_absolute_difference_as_percent_of_the_mean_size": 49.1, "mean_absolute_difference_in_changes_between_members_as_percent_of_their_mean_size": 8.9}, "LAK against r²SCAN": {"on_each_member's_sign": {"agree": 2, "disagree": 0, "too_close_to_tell": 1}, "on_each_pair's_order": {"agree": 3, "disagree": 0}, "mean_difference": -0.25, "mean_absolute_difference_as_percent_of_the_mean_size": 131.6, "mean_absolute_difference_in_changes_between_members_as_percent_of_their_mean_size": 44.4}, "PBEsol+SOC against r²SCAN": {"on_each_member's_sign": {"agree": 2, "disagree": 0, "too_close_to_tell": 1}, "on_each_pair's_order": {"agree": 3, "disagree": 0}, "mean_difference": -0.14, "mean_absolute_difference_as_percent_of_the_mean_size": 73.7, "mean_absolute_difference_in_changes_between_members_as_percent_of_their_mean_size": 4.4}}}]}